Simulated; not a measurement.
{"formula": "PdSnS", "space_group": "Pca2_1", "property": "refractive index and optical absorption", "method": {"name": "r²SCAN by independent particles, moved to HSE06's gap, without excitons, local fields, phonons or spin–orbit coupling", "program": "dft", "known_error": "In our tests on 54 crystals with direct gaps over 1.2 eV, it missed the refractive index measured below the gap by 3% on average, while Abbe numbers were about a quarter too high, and absorption near the edge was often only half the measured."}, "notes": ["The onsets share the error of HSE06's gap. In our tests on nine compounds of Pd, Pt or Ir without moments, none an oxide, fluoride or chloride, HSE06 missed the measured gap by 0.3 eV on average, either way.", "Coordinates of k are in the reciprocal axes of the conventional cell."], "caution": "The crystal's structure or ground state is in some doubt; see the notes after the results.", "structure": {"cell": {"a": 6.181, "b": 6.186, "c": 6.15}, "sites": [["Pd", "4a", 0.0062, 0.2346, 0], ["Sn", "4a", 0.1128, 0.6354, 0.1096], ["S", "4a", 0.1228, 0.1299, 0.3764]], "relaxed_in": "r²SCAN", "starting_structure": "a calculated one from the Open Quantum Materials Database"}, "values": {"refractive_index_at_long_wavelengths": 4.64, "electronic_permittivity": 21.5, "refractive_index_at_589_nm": 4.99, "refractive_index_at_589_nm_by_polarisation": {"along a": 4.85, "along b": 5.31, "along c": 4.82}, "birefringence_at_long_wavelengths": 0.16, "birefringence_at_589_nm": 0.488, "abbe_number": null, "onset_of_direct_absorption_at_1_per_μm_eV": 0.85, "onset_above_band_gap_eV": 0.49, "onset_of_direct_absorption_at_10_per_μm_eV": 1.07, "direct_absorption_at_589_nm_per_μm": 43, "efficiency_of_an_ideal_solar_cell_0.5_μm_thick_by_direct_absorption_percent": 6.0}, "ground_state": {"method": "r²SCAN", "program": "dft", "energy_above_hull_meV_per_atom": 0, "magnetic_order": "none"}, "notes_on_the_results": {"notes": ["Every transition is moved up by 0.21 eV, which makes the least direct gap 0.63 eV, as in HSE06. The band gap in HSE06 is 0.36 eV, and without phonons nothing is absorbed between the two.", "The transition across r²SCAN's least direct gap, at a point near k = (0, 0.17, 0), is weak: its Kane energy 2|p|²/m is 0.03 eV, as a mean over polarisations (0.10 along a, 0.00 along b and 0.00 along c). The first transition at that point whose mean Kane energy is 1 eV or more lies 1.81 eV higher.", "The polarisations' onsets lie close together: their spread, from where one reaches 1 per μm to where all do, is 0.07 eV.", "Up to 8 eV, the mean ε₂, smoothed by 0.1 eV, has a peak of 27 at 2.4 eV.", "Light of 589 nm lies above the direct gap, so the index there is the real part of a complex one, which we haven't tested and which can change fast with the wavelength. The mean index doesn't rise from 656 nm to 486, where it is 4.97 and 4.03, so it has no Abbe number.", "Sunlight (AM1.5G) offers 67.5 mA/cm² above the band gap of 0.36 eV, of which a film 500 nm thick on a mirror, with no reflection at its front, absorbs 54.7 by direct transitions. With only the radiative loss of a perfect absorber with that gap, a film's efficiency would be 6.0%.", "The remaining notes are on the crystal's structure and ground state.", "In r²SCAN, a gap as narrow as this crystal's is often half the real one, or less."]}, "run_times": {"this_property": ["HSE06 single point with band energies, 4 runs (12 atoms, 54 k-points): from 28 s (bands at 1 k-point) to 39 s (bands at 7 k-points) on 16 vCPUs (AMD EPYC), summing to 2.3 min.", "HSE06 single point (12 atoms, 54 k-points): 21 s on 16 vCPUs (AMD EPYC).", "r²SCAN single point with independent-particle optics (12 atoms, 128 k-points, 142 bands, k·p interpolation between the k-points): 86 s on 4 vCPUs (AMD EPYC).", "r²SCAN single point with independent-particle optics (12 atoms, 128 k-points, 1 k-point for the optics, 35 empty bands): 37 s on 4 vCPUs (AMD EPYC).", "Together these used 51 vCPU-minutes."]}}